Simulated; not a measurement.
{"formula": "Zn2(SeO3)Cl2", "space_group": "P2_1/c", "property": "relaxed structure and formation energy", "method": {"name": "r²SCAN+rVV10", "program": "dft", "known_error": "On layered crystals in our tests, it missed measured formation enthalpies by 0.08 eV per atom and volumes by 1.9% on average. Its competing phases and elements may have used any of our builds. Put on one zero, their energies agreed within 0.13 meV per atom in nine of ten, but about one magnetic run in fifty ended in another state."}, "notes": ["A learned potential took the relaxation's first steps, and DFT finished it. No distortion of lower symmetry was looked for, except any that an order of spins or orbitals brings, so the crystal may be unstable against one.", "The hull is built from a list of measured and predicted phases of these elements, in the same method. Most of those were relaxed by a learned potential and then loosely by DFT, which in a few left the potential's cell as it was.", "A label such as Zn1 counts that element's sites, in the structure's order.", "The gap in r²SCAN+rVV10 is typically 20 to 30% too narrow, by our tests."], "structure": {"cell": {"a": 7.581, "b": 10.216, "c": 7.603, "beta": 99.63}, "sites": [["Zn", "4e", 0.0872, 0.2213, 0.127], ["Zn", "4e", 0.2309, 0.5129, 0.8929], ["Se", "4e", 0.19, 0.0323, 0.8148], ["Cl", "4e", 0.2259, 0.7223, 0.9663], ["Cl", "4e", 0.4044, 0.0991, 0.2394], ["O", "4e", 0.0143, 0.0459, 0.2203], ["O", "4e", 0.1249, 0.1831, 0.8786], ["O", "4e", 0.1971, 0.0899, 0.6044]], "relaxed_in": "r²SCAN+rVV10", "before_relaxation": {"source": "a measured one from the Crystallography Open Database", "space_group": "P2_1/c", "cell": {"a": 7.67, "b": 10.261, "c": 7.657, "beta": 100}, "sites": [["Zn", "4e", 0.085, 0.2214, 0.1267], ["Zn", "4e", 0.2306, 0.5125, 0.8956], ["Se", "4e", 0.1859, 0.0327, 0.8144], ["Cl", "4e", 0.2252, 0.7227, 0.9661], ["Cl", "4e", 0.404, 0.0974, 0.2434], ["O", "4e", 0.0147, 0.0455, 0.2203], ["O", "4e", 0.1239, 0.1818, 0.8796], ["O", "4e", 0.1921, 0.0893, 0.6058]]}}, "values": {"formation_energy_eV_per_atom": -1.304, "energy_above_hull_meV_per_atom": 1, "cohesive_energy_eV_per_atom": 3.46, "band_gap_eV": 4.6, "gap_is_direct": true, "least_direct_gap_eV": 4.6, "density_g_per_cm3": 3.76, "volume_Å3_per_atom": 18.14, "magnetic_order": "none", "dimensions_of_bonding": 2, "is_polar": false, "nearest_neighbours_Å": {"Se–O": 1.71, "Zn–O": 1.97, "Zn–Cl": 2.21}, "neighbours": {"Zn1": "4 O (1 at 2.00, 1 at 2.04 and 2 at 2.12 Å) and 2 Cl at 2.43 and 2.72 Å [ZnO₄Cl₂ octahedron, uneven bonds, angles 70 to 104°]", "Zn2": "2 O at 1.97 and 2.01 Å and 2 Cl at 2.21 and 2.22 Å [ZnO₂Cl₂, with angles of 90 to 132°]", "Se": "3 O (2 at 1.71 and 1 at 1.72 Å) [SeO₃ trigonal pyramid]", "Cl1": "2 Zn at 2.21 and 2.43 Å (102° apart)", "Cl2": "2 Zn at 2.22 and 2.72 Å (80° apart)", "O1, O2 and O3": "1 Se at 1.71 to 1.72 Å and 2 Zn at 1.97 to 2.12 Å"}, "shortest_distances_of_other_pairs_Å": {"Zn–Se": 2.93, "Zn–Zn": 3.2}, "lowest_mixture_of_other_formulas": [{"formula": "ZnSeO3", "space_group": "Pbca", "share_of_atoms": 0.625, "formation_energy_eV_per_atom": -1.234, "structure_is_from": "the Materials Project"}, {"formula": "ZnCl2", "space_group": "P4_2/nmc", "share_of_atoms": 0.375, "formation_energy_eV_per_atom": -1.424, "structure_is_from": "the Materials Project"}], "energy_above_that_mixture_meV_per_atom": 1}, "measured": ["Measured at 123 K: a = 7.670 Å, b = 10.261 Å, c = 7.657 Å and β = 100.00° (Johnsson and Törnroos, Acta Crystallographica C, 2007; COD 2015932). The relaxed volume is 2.2% smaller. In the measured cell, the relaxed fractional coordinates put every atom within 0.05 Å of its measured place.", "Measured on Zn2(SeO3)Cl2 (α, orthorhombic, Pccn): density 3.64 g/cm³ (calculated from X-ray cell).", "Measured on Zn2(SeO3)Cl2 (α, orthorhombic, Pccn): density 3.64 g/cm³ (X-ray density).", "Measured: volume 18.55 Å³/atom (123 K, diffraction)."], "notes_on_the_results": {"notes": ["Through its 2 Cl and 4 O, Zn1 shares edges with 1 Zn and 1 Se, and corners with 4 Zn (Zn–Cl/O–Zn 102 to 138°) and 2 Se. Through its 2 Cl and 2 O, Zn2 shares an edge with 1 Zn, and corners with 2 Zn (Zn–Cl/O–Zn 102 to 131°) and 2 Se. Through its 3 O, Se shares an edge with 1 Zn, and corners with 4 Zn.", "The strongest bonds, judged by their lengths, form layers, and the shortest contact between those is Se–Cl at 3.44 Å.", "The formation energy is relative to hcp Zn, trigonal Se, Cl₂ molecules and O₂ molecules.", "Another structure of this formula, a measured one (COD 9011798) in space group Pccn, lies 2 meV per atom below the crystal, which counts as a tie, and has nearly the same volume.", "The relaxed crystal is itself among the listed phases, one from the Materials Project, and the Materials Project or the COD lists a sample in its space group.", "No moments survive from a start with parallel spins.", "The band gap is direct, at the zone-boundary point k = (0.5, 0, 0). The valence bands are as high at a point near k = (0.38, 0, 0.16), to within 0.01 eV. Here k is in the reciprocal axes of the conventional cell."]}, "run_times": {"relaxation_and_ground_state": ["The learned potential PET-MAD, first guess at the structure, which DFT may not use (32 atoms): 17 s on 4 vCPUs (Intel Xeon).", "r²SCAN+rVV10 single point (32 atoms, 16 k-points, spin-polarised): 13 s on 16 vCPUs (AMD EPYC).", "r²SCAN+rVV10 relaxation (32 atoms, 16 k-points, 8 steps): 24 s on 16 vCPUs (AMD EPYC).", "r²SCAN+rVV10 relaxation (32 atoms, 72 k-points, 2 steps): 23 s on 16 vCPUs (AMD EPYC).", "r²SCAN+rVV10 single point with band energies, 2 runs (32 atoms, 16 k-points): 15 s (bands at 18 k-points) and 28 s (bands at 64 k-points) on 16 vCPUs (AMD EPYC).", "Together these used 29 vCPU-minutes."]}}